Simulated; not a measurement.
{"formula": "Cu3(AsO4)2", "space_group": "P2_1/c", "property": "vacancy", "of": {"defect": "O vacancy", "site": ["O", "4e", 0.0417, 0.1845, 0.4079], "charge": 0}, "method": {"name": "r²SCAN supercell, relaxed in a fixed cell", "program": "dft", "known_error": "In 25 pure metals the vacancy's energy was 0.3 eV from the measured one on average and up to 1.1 eV off, and O's in twelve oxides 0.8 eV and up to 1.9; no alloy or metallic compound was checked, and of magnetic compounds only two oxides, whose O vacancies were 0.3 and 0.9 eV too high."}, "notes": ["It is in an antiferromagnetic supercell of 104 atoms that repeats every 10.2 Å.", "In the compound the chemical potential of O is at most its element's, and wherever it is lower, the vacancy costs less by as much.", "Only the neutral defect was calculated, though in a crystal with a gap a charged one may cost less.", "An element's sites are numbered in the order in which the structure lists them.", "The remaining notes are on the crystal's structure and ground state.", "r²SCAN can choose the wrong magnetic order, or give one to a crystal that really has none."], "caution": "The crystal's structure or ground state is in some doubt; see the notes after the results.", "structure": {"cell": {"a": 5.416, "b": 11.589, "c": 5.092, "beta": 111.84}, "sites": [["Cu", "2a", 0, 0, 0], ["Cu", "4e", 0.3559, 0.1639, 0.7488], ["As", "4e", 0.2352, 0.6147, 0.1088], ["O", "4e", 0.0417, 0.1845, 0.4079], ["O", "4e", 0.2306, 0.0106, 0.7913], ["O", "4e", 0.2792, 0.5823, 0.805], ["O", "4e", 0.493, 0.1881, 0.1709]], "relaxed_in": "r²SCAN", "starting_structure": "a measured one from the Crystallography Open Database"}, "values": {"formation_energy_with_its_atom_put_in_its_element_eV": 1.97, "the_same_with_no_atom_moved_eV": 2.58, "element_as": "O₂ molecules", "change_of_net_moment_muB": 0.0}, "ground_state": {"method": "r²SCAN", "program": "dft", "energy_above_hull_meV_per_atom": 0, "magnetic_order": "antiferromagnetic"}, "notes_on_the_results": {"notes": ["Of the sites that DFT relaxed, the cheapest is O1.", "Relaxing moves the nearest atoms: 1 As by 0.22 Å inwards; 1 Cu by 0.24 Å outwards. The only distance that shortens by 0.4 Å or more, to under 3.6 Å, is As–O, from 4.06 to 3.58 Å.", "The crystal's gap in r²SCAN is 1.24 eV, and the vacancy leaves 1.0 empty states in it, about 0.9 eV above the valence band. Its filled levels lie in the valence band or near it, so any electrons that it frees lie that low, which doesn't rule out a deep donor.", "A learned potential (PET-OMat) gave DFT its first guesses, and found no other low minimum by pushing the atoms around this vacancy. From the undistorted crystal, DFT reached the same energy. Also relaxed: O3, 0.43 eV higher (its largest move is Cu's 0.29 Å); O2 from its first guess, 0.66 eV higher (its largest move is Cu's 0.79 Å and its shortest new contact is Cu–O at 1.94 Å); O4, 0.67 eV higher (its largest move is Cu's 0.76 Å and its shortest new contact is Cu–O at 2.07 Å); O2 from the undistorted crystal, 0.94 eV higher.", "The remaining notes are on the crystal's structure and ground state.", "Without a U, the gap in r²SCAN of a compound with moments on an open d shell can be several times too narrow."]}, "run_times": {"this_property": ["The learned potential PET-OMat, relaxations of a supercell with a vacancy (103 atoms, 4 defect positions): 3.3 min on 16 vCPUs (AMD EPYC).", "r²SCAN relaxation in a fixed cell, 6 runs (6 k-points, spin-polarised): from 1.7 min (103 atoms, 7 steps) to 3.7 min (103 atoms, 10 steps) on 16 vCPUs (AMD EPYC), summing to 16 min.", "r²SCAN relaxation in a fixed cell, 2 runs (103 atoms, 6 k-points, spin-polarised): 6 s (6 steps) and 8 s (10 steps) on one H100 GPU.", "r²SCAN single point, 5 runs (spin-polarised): from 20 s (26 atoms, 24 k-points) to 6.3 min (103 atoms, 6 k-points) on 4 vCPUs (Intel Xeon), summing to 13 min.", "r²SCAN single point, 2 runs (103 atoms, spin-polarised): 45 s (6 k-points) and 3.4 min (16 k-points) on 16 vCPUs (AMD EPYC).", "Together these used 7.2 vCPU-hours and 15 s of an H100.", "Its runs, timed or not, include those on the perfect crystal, but not any shared ones behind its element's energy."]}}